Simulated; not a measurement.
{"formula": "BaMnF4", "space_group": "I4_1/amd", "property": "refractive index and optical absorption", "method": {"name": "r²SCAN+U by independent particles, moved to HSE06's gap, without excitons, local fields, phonons or spin–orbit coupling", "program": "dft", "known_error": "We have no test on magnets, and in our tests on 54 other crystals with direct gaps over 1.2 eV, it missed the refractive index measured below the gap by 3% on average."}, "notes": ["In a magnet one shift for all transitions is crude, and those within an ion's own shell, which colour many such crystals, are missing.", "The onsets share the error of HSE06's gap. We have no test on such salts of divalent manganese, and in our tests on ten ionic halides without moments, to which it gave 4 to 6 eV, HSE06 was 1.1 to 2.6 eV narrower than the measured band gap.", "The remaining notes are on the crystal's structure and ground state.", "In our tests on five chlorides and bromides, the gap in r²SCAN with a U was up to 1.5 eV too narrow. We have tested no fluoride, whose gap may be several eV too narrow.", "r²SCAN+U can choose the wrong magnetic order, or give one to a crystal that really has none."], "caution": "The crystal's structure or ground state is in some doubt; see the notes after the results.", "structure": {"origin_choice": 2, "cell": {"a": 8.02, "c": 7.469}, "sites": [["Ba", "4a", 0, 0.75, 0.125], ["Mn", "4b", 0, 0.25, 0.375], ["F", "16h", 0, 0.0729, 0.1877]], "relaxed_in": "r²SCAN+U (U = 1.7 eV on Mn)", "starting_structure": "a calculated one from the Alexandria database"}, "values": {"refractive_index_at_long_wavelengths": 1.43, "electronic_permittivity": 2.06, "refractive_index_at_589_nm": 1.44, "refractive_index_at_589_nm_by_polarisation": {"across c": 1.43, "along c": 1.46}, "birefringence_at_long_wavelengths": 0.022, "birefringence_at_589_nm": 0.024, "abbe_number": 74, "onset_of_direct_absorption_at_1_per_μm_eV": 6.25, "onset_above_band_gap_eV": 1.11, "onset_of_direct_absorption_at_10_per_μm_eV": 8.54, "direct_absorption_at_589_nm_per_μm": 0, "efficiency_of_an_ideal_solar_cell_0.5_μm_thick_by_direct_absorption_percent": 0.0}, "measured": ["Measured on BaMnF4 (Cmc21): refractive index 1.489 (least principal value).", "Measured on BaMnF4 (Cmc21): refractive index 1.505 (at 589 nm, greatest principal value).", "Measured on BaMnF4 (Cmc21): refractive index 1.499 (at 589 nm, middle principal value).", "Measured on BaMnF4 (Cmc21): refractive index 1.502 (middle principal value).", "Measured on BaMnF4 (Cmc21): refractive index 1.48 (at 589 nm, least principal value)."], "ground_state": {"method": "r²SCAN+U", "program": "dft", "energy_above_hull_meV_per_atom": 103, "magnetic_order": "antiferromagnetic", "kind_of_order_is_decided_in_this_method": false}, "notes_on_the_results": {"notes": ["Every transition is moved up by 1.08 eV, which makes the least direct gap 5.15 eV, as in HSE06. That is also its band gap, to within 0.02 eV.", "The transition across r²SCAN+U's least direct gap, at Γ, is weak: its Kane energy 2|p|²/m is 0.09 eV, as a mean over polarisations (0.14 across c and 0.00 along c). That is summed over the 2 transitions within about 0.03 eV of the lowest. The first transition at that point whose mean Kane energy is 1 eV or more lies 3.02 eV higher.", "Direct absorption that is under 1 per μm, but can still matter in a thick piece, begins at the least direct gap of 5.15 eV.", "Some polarisation reaches 1 per μm at 6.03 eV, and at 6.27 eV all of them do, a spread of 0.24 eV. By axis, it is first reached at 6.27 eV across c and 6.03 eV along c.", "Up to 12 eV, the mean ε₂, smoothed by 0.1 eV, has a peak of 1.8 at 10.5 eV.", "The remaining notes are on the crystal's structure and ground state.", "The crystal lies 103 meV per atom above another structure of this formula, a measured one (COD 2104461) in space group Cmc2_1.", "The magnetic order is undecided, since the lowest states are too close to rank with confidence.", "The gap depends on the order: in r²SCAN+U and on the same k-points, another state, with a net moment of 5.0 μB per formula unit, has a gap that is 0.26 eV narrower."]}, "run_times": {"this_property": ["HSE06 single point with band energies (12 atoms, 3×3×3 k-mesh, bands at 4 k-points, spin-polarised): 32 s on 16 vCPUs (AMD EPYC).", "r²SCAN+U single point with independent-particle optics (12 atoms, 192 k-points, 120 bands, k·p interpolation between the k-points, spin-polarised): 3.0 min on 4 vCPUs (AMD EPYC).", "r²SCAN+U single point with independent-particle optics (12 atoms, 192 k-points, 1 k-point for the optics, 45 empty bands, spin-polarised): 85 s on 4 vCPUs (AMD EPYC).", "Together these used 26 vCPU-minutes."]}}